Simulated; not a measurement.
{"formula": "C10H14MnO9", "space_group": "P-1", "property": "refractive index and optical absorption", "method": {"name": "r²SCAN+rVV10 by independent particles, moved to HSE06's gap, without excitons, local fields, phonons or spin–orbit coupling", "program": "dft", "known_error": "We have no test on magnets, and in our tests on 54 other crystals with direct gaps over 1.2 eV, it missed the refractive index measured below the gap by 3% on average."}, "notes": ["In a magnet one shift for all transitions is crude, and those within an ion's own shell, which colour many such crystals, are missing. Local fields would lower the index and the absorption most for light polarised perpendicular to its layers. In our tests on four layered semiconductors, that index less the one within the layers was 0.2 to 0.6 too high, so a large birefringence may be half the real one, and a small one many times too small or of the wrong sign.", "The onsets share the error of HSE06's gap. We have no test on such salts of divalent manganese, and in our tests on ten ionic halides without moments, to which it gave 4 to 6 eV, HSE06 was 1.1 to 2.6 eV narrower than the measured band gap.", "The remaining notes are on the crystal's structure and ground state.", "Without a U, the gap in r²SCAN+rVV10 of a compound with moments on an open d shell can be several times too narrow.", "r²SCAN+rVV10 can choose the wrong magnetic order, or give one to a crystal that really has none."], "caution": "Some of these results are doubtful; see the notes after them.", "structure": {"cell": {"a": 4.747, "b": 5.528, "c": 22.382, "alpha": 86.47, "beta": 85.23, "gamma": 86.29}, "sites": [["Mn", "1a", 0, 0, 0], ["Mn", "1f", 0.5, 0, 0.5], ["H", "2i", 0.004, 0.5167, 0.3338], ["H", "2i", 0.0455, 0.3037, 0.5064], ["H", "2i", 0.1093, 0.8924, 0.8489], ["H", "2i", 0.0944, 0.9633, 0.4164], ["H", "2i", 0.1477, 0.2189, 0.7675], ["H", "2i", 0.148, 0.4803, 0.2318], ["H", "2i", 0.1557, 0.6041, 0.1183], ["H", "2i", 0.2323, 0.6225, 0.7099], ["H", "2i", 0.2233, 0.5295, 0.9574], ["H", "2i", 0.2886, 0.3937, 0.4574], ["H", "2i", 0.303, 0.7739, 0.172], ["H", "2i", 0.325, 0.7387, 0.4116], ["H", "2i", 0.432, 0.7335, 0.9611], ["H", "2i", 0.4651, 0.8036, 0.3136], ["C", "2i", 0.1088, 0.648, 0.6706], ["C", "2i", 0.278, 0.885, 0.8132], ["C", "2i", 0.3105, 0.6851, 0.6151], ["C", "2i", 0.2866, 0.1452, 0.2782], ["C", "2i", 0.3018, 0.0654, 0.7676], ["C", "2i", 0.3024, 0.3284, 0.2323], ["C", "2i", 0.3523, 0.6715, 0.1317], ["C", "2i", 0.479, 0.6892, 0.8131], ["C", "2i", 0.4738, 0.8466, 0.0828], ["C", "2i", 0.482, 0.9456, 0.2781], ["O", "2i", 0.0851, 0.1469, 0.3248], ["O", "2i", 0.2428, 0.8501, 0.5764], ["O", "2i", 0.2461, 0.3323, 0.4994], ["O", "2i", 0.253, 0.6726, 0.979], ["O", "2i", 0.2262, 0.8545, 0.4384], ["O", "2i", 0.2753, 0.1984, 0.9384], ["O", "2i", 0.3149, 0.0276, 0.0671], ["O", "2i", 0.4399, 0.5199, 0.8591], ["O", "2i", 0.4694, 0.4533, 0.3884]], "relaxed_in": "r²SCAN+rVV10", "starting_structure": "a measured one from the Crystallography Open Database"}, "values": {"refractive_index_at_long_wavelengths": 1.66, "electronic_permittivity": 2.76, "refractive_index_at_589_nm": 1.68, "refractive_index_at_589_nm_by_polarisation": {"at 51° from c": 1.51, "at 39° from c": 1.76, "at 46° from a": 1.77}, "birefringence_at_long_wavelengths": 0.248, "birefringence_at_589_nm": 0.264, "abbe_number": 41, "onset_of_direct_absorption_at_1_per_μm_eV": 5.37, "onset_above_band_gap_eV": 0.76, "onset_of_direct_absorption_at_10_per_μm_eV": 5.86, "direct_absorption_at_589_nm_per_μm": 0, "efficiency_of_an_ideal_solar_cell_0.5_μm_thick_by_direct_absorption_percent": 0.0}, "ground_state": {"method": "r²SCAN+rVV10", "program": "dft", "energy_above_hull_meV_per_atom": 166, "magnetic_order": "antiferromagnetic"}, "notes_on_the_results": {"notes": ["Every transition is moved up by 1.77 eV, which makes the least direct gap 4.61 eV, as in HSE06. That is also its band gap, to within 0.02 eV.", "The transition across r²SCAN+rVV10's least direct gap is forbidden or nearly so: its Kane energy 2|p|²/m is under 0.01 eV. The first transition at that point whose mean Kane energy is 1 eV or more lies 1.37 eV higher.", "Direct absorption that is under 1 per μm, but can still matter in a thick piece, begins at the least direct gap of 4.61 eV.", "Some polarisation reaches 1 per μm at 5.03 eV, but from 5.12 to 5.34 eV none does, and only at 5.73 eV do they all. The first polarisation lies at 42° from c and the last at 29° from b, 77° apart. In between, the strongest absorption falls back to 0.28 per μm, at 5.26 eV.", "Up to 12 eV, the mean ε₂, smoothed, has peaks of 3.0 at 6.0 eV, 2.4 at 6.8 eV and 1.9 at 8.8 eV.", "A weaker band lies below the main absorption, and the onset at 1 per μm may be either's.", "The remaining notes are on the crystal's structure and ground state.", "Its volume ends 7% smaller than in the measured structure from which it began. The calculation leaves out thermal and zero-point expansion."]}, "run_times": {"this_property": ["HSE06 single point with band energies (136 atoms, 6 k-points, bands at 3 k-points, spin-polarised): 2.2 min on 32 vCPUs (AMD EPYC).", "r²SCAN+rVV10 single point with independent-particle optics (136 atoms, 40 k-points, 320 empty bands, spin-polarised): 2.1 h on 32 vCPUs (AMD EPYC).", "r²SCAN+rVV10 single point with independent-particle optics (136 atoms, 40 k-points, 1 k-point for the optics, 202 empty bands, spin-polarised): 13 min on 16 vCPUs (AMD EPYC).", "Together these used 72 vCPU-hours."]}}